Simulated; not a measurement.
{"formula": "Cs2TaI6", "space_group": "Fm-3m", "property": "band gap", "method": {"name": "HSE06, without phonons or spin–orbit coupling", "program": "dft", "known_error": "In our one test on a magnet of a 4d or 5d metal HSE06's gap was about 2 eV wider than the measured one, and in 44 magnetic insulators of 3d metals it missed by 0.7 eV on average."}, "notes": ["The least direct gap is taken within one spin.", "Spin–orbit coupling, which is left out, may narrow this gap.", "In our tests on 207 iodides, it took 0.2 eV off the gap in the median, and up to 0.5.", "HSE06's band edges were sought on its k-mesh, at points where the ground state's bands lie at or near their edges, and where its own levels pointed to a narrower gap. So a place that symmetry doesn't fix is usually taken from those bands, and is only rough.", "An atomic sphere holds only a third to three quarters of a 4d or 5d ion's spin.", "Coordinates of k are in the reciprocal axes of the conventional cell.", "The remaining notes are on the crystal's structure and ground state.", "The magnetic orders were compared without spin–orbit coupling, which is strong on Ta, and can change which is lowest.", "r²SCAN+rVV10 can choose the wrong magnetic order, or give one to a crystal that really has none."], "caution": "The crystal's structure or ground state is in some doubt; see the notes after the results.", "values": {"band_gap_eV": 1.0, "gap_type": "indirect", "valence_top_at": "near k = (0.92, 0.5, 0)", "conduction_bottom_at": "Γ", "least_direct_gap_eV": 1.25, "least_direct_gap_at": "near k = (0.63, 0.27, 0.27)", "band_gap_with_spin_orbit_eV": null, "sizes_of_the_largest_moments_within_atomic_spheres_μB": {"Ta": 0.69}}, "structure": {"cell": {"a": 11.474}, "sites": [["Cs", "8c", 0.25, 0.25, 0.25], ["Ta", "4a", 0, 0, 0], ["I", "24e", 0.2436, 0, 0]], "relaxed_in": "r²SCAN+rVV10", "starting_structure": "a calculated one, made by putting other elements into a structure from the Materials Project or the Crystallography Open Database and relaxing it with the learned potential PET-OMat"}, "ground_state": {"method": "r²SCAN+rVV10", "program": "dft", "energy_above_hull_meV_per_atom": 0, "band_gap_eV": 0.22, "band_gap_with_spin_orbit_eV": 0.16, "magnetic_order": "ferromagnetic"}, "notes_on_the_results": {"notes": ["Both edges belong to the majority spin.", "HSE06 with spin–orbit coupling isn't set up here for magnets. The change that the coupling makes in r²SCAN+rVV10 would leave a gap of 0.94 eV, but what it does to this partly filled shell there needn't hold in HSE06.", "The remaining notes are on the crystal's structure and ground state.", "A distortion to a lower symmetry strains the crystal by up to 0.5%, which is averaged out in the structure that is given."]}, "run_times": {"this_property": ["HSE06 single point with band energies, 4 runs (9 atoms, 3×3×3 k-mesh, spin-polarised): from 26 s (bands at 5 k-points) to 72 s (bands at 11 k-points) on 16 vCPUs, summing to 2.6 min."]}}